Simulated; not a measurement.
{"material": "amorphous SiO₂/largely crystalline HfO₂ with an oxide layer of 75% Th and 25% Mg", "family": "dipole layers between amorphous silica and largely crystalline hafnia", "design": {"dopant": "Th", "codopant": "Mg", "share": 25}, "added_cations_1e14_per_cm2": {"Mg": 1.81, "Th": 5.44}, "method": "Learned potentials made this structure. NEP89 quenched the two films, and PET-MAD relaxed them, and then, with every mass set to 25 u, melted the middle of the stack at 5000 K, held it at 3200 K for 4.5 ps, cooled it to 1400 K in 9 ps and then to 100 K, and relaxed it. r²SCAN at 500 eV (PAW, Γ point, dipole correction) then relaxed it for up to 12 steps, towards 0.12 eV/Å. Atoms tagged 0 stayed where the potentials put them, and those tagged 2 moved as one body. The undoped stacks' and crystalline oxides' values were calculated beforehand in the DFT code, with the same PAW files. A threshold shift is the vacuum step of a blank, which is the same stack with a layer of HfO₂, less this stack's.", "check_against_measurements": "This method missed its check: for six elements, differences between mean shifts were 0.32 V off, where 0.25 was allowed and predicting no change gives 0.44. That supports a large change's direction, and not its size. The other quantities are unchecked. No measured shift was compared for Th.", "limits": "There is no silicon channel, gate metal or fixed charge, and the layer was put at the interface by hand. The potentials have no explicit long-range electrostatics. PET-MAD's energies favour large dipoles more than r²SCAN's do, so it probably exaggerates differences between layers. The slab's free faces can set its gap. The melt's height is fixed by an assumed volume for each oxide, which the added thickness mostly repeats.", "note": "This is one small glass. Its step scatters from glass to glass by 0.6 to 1.2 V, depending on the layer, so only the mean of many is a prediction. A state's shares are as the DFT code divides it among the atoms, and another division would give other shares.", "zero_of_the_shifts": "The blank only adds HfO₂ to HfO₂, which should shift nothing, yet its vacuum step lies 0.26 ± 0.05 V from that of the stack with no layer, for an unknown cause. So the zero of these shifts is unsure by about that much, and those from the blank were mostly more negative than the measured ones.", "threshold_shift_of_all_cells_V": {"mean": -0.426, "standard_error": 0.066, "cells": 126, "mean_from_the_stack_with_no_layer": -0.151}, "r2SCAN": {"vacuum_step_hafnia_less_silica_eV": -1.166, "slab_gap_eV": 4.149, "highest_filled_state_shares": {"Si": 0.04, "O": 0.94, "Hf": 0.0, "Th": 0.0, "Mg": 0.01}, "lowest_empty_state_shares": {"Si": 0.02, "O": 0.48, "Hf": 0.15, "Th": 0.35, "Mg": 0.01}, "threshold_shift_V": -0.618, "largest_force_left_eV_per_angstrom": 0.084, "dopants": {"Mg": {"effective_coordination_number": 4.52, "oxygen_bond_angstrom": 2.084, "share_of_its_oxygens_on_Si": 0.75, "share_of_its_oxygens_on_Hf": 0.12}, "Th": {"effective_coordination_number": 5.68, "oxygen_bond_angstrom": 2.336, "share_of_its_oxygens_on_Si": 0.41, "share_of_its_oxygens_on_Hf": 0.69}}, "Si_O_Si_bridges": 40, "oxygens_on_one_Si": 16, "O_O_bonds": 0}, "structure_from_the_learned_potentials": {"cell_angstrom": [10.5, 10.5, 30.0], "elements": "Si Si Si O O Si O Si O O O O O Si O Si O Si O O O Si O O Si O O O O O Si Si Si O Si Si O Si O O O O Si O Si O O O O O Si Si O O O Si Si O O O Si O O Si O O O O O O O O O O Hf O Hf Hf Hf O O Hf O O O O O O Hf Hf O Hf Hf O O Hf Hf O O Hf Hf Hf O O O Hf O Hf O Hf Hf O O O O O Hf O O Hf O O O O O O O O O O Hf O O O O O Hf O O Hf O O O Hf Th O Mg O O Th Th Th Th O O O Mg O O O Th O O O O O", "tags": "0111111110000101010111011111001000110011111001111100000000010000100101112111222211211221122121221212212121112212111211221111212112112221212222211111111111111111111111", "positions_angstrom": [[6.223, 4.49, 6.839], [6.187, 4.165, 9.939], [9.563, 9.068, 14.509], [0.714, 1.399, 13.868], [1.755, 6.142, 16.577], [4.597, 6.169, 11.234], [8.979, 6.315, 13.226], [9.037, 7.516, 12.117], [8.878, 10.417, 15.087], [4.187, 0.811, 6.188], [7.568, 8.087, 6.29], [6.368, 3.982, 8.367], [7.666, 4.291, 6.091], [4.924, 5.148, 14.179], [9.73, 7.758, 7.771], [3.797, 2.487, 11.201], [4.166, 2.169, 8.382], [8.472, 2.625, 11.0], [9.373, 4.705, 8.025], [4.384, 7.917, 16.787], [9.422, 3.722, 19.397], [1.292, 0.055, 13.188], [4.89, 8.663, 6.643], [0.661, 9.293, 14.156], [5.397, 8.489, 15.6], [5.656, 5.675, 10.11], [7.816, 7.284, 11.05], [10.411, 7.821, 11.287], [3.679, 10.112, 8.482], [10.27, 10.38, 7.499], [7.368, 10.488, 9.638], [9.988, 9.17, 8.512], [6.169, 7.696, 7.099], [6.127, 0.39, 8.664], [6.537, 7.988, 10.347], [1.903, 4.7, 10.889], [9.416, 6.224, 5.742], [9.2, 7.764, 6.236], [9.867, 3.144, 10.37], [2.515, 3.222, 10.55], [5.116, 7.731, 11.203], [2.583, 8.489, 11.401], [1.161, 8.871, 10.838], [8.571, 9.499, 9.19], [10.389, 3.931, 9.038], [5.264, 3.599, 14.56], [7.958, 1.362, 10.165], [7.54, 3.925, 10.771], [3.106, 5.797, 10.837], [2.867, 10.338, 13.481], [9.216, 4.729, 6.395], [3.746, 9.859, 6.862], [6.428, 7.874, 8.722], [5.076, 3.48, 6.233], [2.205, 9.547, 6.321], [0.645, 10.102, 6.165], [0.906, 2.618, 6.496], [0.977, 9.071, 9.133], [0.717, 1.18, 5.694], [5.138, 3.217, 10.674], [3.995, 2.358, 6.762], [5.842, 6.102, 6.801], [2.51, 2.918, 6.37], [4.596, 0.791, 9.145], [4.112, 0.931, 10.683], [0.59, 2.769, 8.116], [10.373, 3.712, 5.819], [0.772, 10.29, 11.661], [10.183, 8.895, 5.47], [5.337, 10.099, 16.127], [6.644, 9.573, 10.754], [9.608, 7.784, 15.483], [9.78, 4.711, 22.708], [7.117, 2.453, 17.632], [8.119, 6.379, 15.195], [2.397, 9.677, 16.641], [1.031, 0.576, 23.0], [6.28, 8.484, 24.097], [2.776, 3.238, 24.1], [6.28, 9.958, 22.708], [4.596, 6.2, 20.895], [8.049, 5.188, 18.99], [6.279, 1.986, 22.515], [1.005, 0.703, 20.872], [6.274, 6.469, 18.852], [4.528, 1.941, 24.473], [1.03, 1.946, 24.473], [2.754, 5.766, 19.075], [6.362, 7.618, 20.413], [9.779, 3.24, 24.1], [2.781, 9.961, 22.714], [9.956, 1.846, 20.21], [6.276, 3.237, 24.099], [1.153, 3.19, 20.482], [1.03, 7.194, 24.473], [9.783, 8.489, 24.102], [4.728, 4.984, 19.129], [2.78, 1.988, 22.514], [8.403, 4.225, 14.846], [4.529, 0.574, 22.999], [4.527, 5.823, 22.993], [6.779, 3.7, 15.996], [6.283, 7.235, 22.511], [1.688, 3.472, 17.929], [8.025, 1.942, 24.471], [2.724, 1.81, 20.394], [1.002, 3.588, 15.439], [0.84, 4.752, 19.284], [8.03, 7.191, 24.466], [1.029, 5.828, 22.997], [2.729, 4.361, 16.365], [1.026, 4.388, 24.526], [5.01, 5.505, 12.624], [2.875, 0.785, 18.612], [6.523, 4.069, 19.702], [4.528, 4.382, 24.521], [9.81, 7.604, 20.423], [3.178, 2.249, 16.05], [9.786, 1.99, 22.516], [2.78, 8.487, 24.1], [4.102, 3.22, 19.894], [6.93, 1.737, 15.208], [8.072, 8.606, 20.05], [8.159, 1.066, 20.761], [8.028, 4.384, 24.522], [7.993, 6.182, 20.854], [9.782, 9.961, 22.713], [4.245, 8.501, 19.63], [9.856, 6.269, 18.911], [6.279, 4.708, 22.708], [2.7, 7.313, 20.403], [10.013, 1.131, 18.264], [4.531, 7.189, 24.466], [2.778, 7.238, 22.513], [9.79, 7.24, 22.514], [4.424, 0.753, 20.928], [8.028, 5.823, 22.995], [1.087, 8.423, 20.038], [2.776, 4.71, 22.711], [8.029, 0.573, 23.0], [4.532, 9.631, 24.524], [8.028, 9.633, 24.525], [1.032, 9.636, 24.53], [4.088, 9.721, 18.011], [10.326, 3.57, 13.661], [7.868, 5.318, 16.983], [4.223, 9.269, 12.353], [6.189, 5.788, 14.959], [4.485, 8.249, 14.271], [2.388, 7.757, 15.389], [7.515, 0.405, 16.956], [6.168, 1.893, 20.053], [4.526, 1.314, 14.401], [8.628, 2.178, 12.54], [8.76, 8.872, 13.073], [5.896, 0.057, 18.552], [7.643, 0.666, 13.522], [3.617, 2.511, 12.762], [0.99, 6.013, 20.929], [3.464, 5.545, 14.75], [1.33, 1.376, 16.865], [0.92, 5.025, 9.635], [5.79, 0.108, 13.15], [6.973, 8.15, 15.642], [1.149, 4.699, 12.308], [4.696, 4.426, 17.183]]}, "structure_after_r2SCAN": {"cell_angstrom": [10.5, 10.5, 30.0], "elements": "Si Si Si O O Si O Si O O O O O Si O Si O Si O O O Si O O Si O O O O O Si Si Si O Si Si O Si O O O O Si O Si O O O O O Si Si O O O Si Si O O O Si O O Si O O O O O O O O O O Hf O Hf Hf Hf O O Hf O O O O O O Hf Hf O Hf Hf O O Hf Hf O O Hf Hf Hf O O O Hf O Hf O Hf Hf O O O O O Hf O O Hf O O O O O O O O O O Hf O O O O O Hf O O Hf O O O Hf Th O Mg O O Th Th Th Th O O O Mg O O O Th O O O O O", "tags": "0111111110000101010111011111001000110011111001111100000000010000100101112111222211211221122121221212212121112212111211221111212112112221212222211111111111111111111111", "positions_angstrom": [[6.223, 4.49, 6.839], [6.199, 4.203, 9.931], [9.512, 9.236, 14.464], [0.676, 1.598, 13.808], [1.652, 6.366, 16.456], [4.521, 6.27, 11.088], [9.127, 6.348, 13.136], [9.081, 7.585, 12.074], [8.824, 10.576, 15.055], [4.187, 0.811, 6.188], [7.568, 8.087, 6.29], [6.368, 3.982, 8.367], [7.666, 4.291, 6.091], [4.839, 5.326, 14.03], [9.73, 7.758, 7.771], [3.821, 2.554, 11.15], [4.166, 2.169, 8.382], [8.467, 2.68, 10.972], [9.373, 4.705, 8.025], [4.275, 8.251, 16.723], [9.352, 4.391, 19.045], [1.251, 0.25, 13.131], [4.89, 8.663, 6.643], [0.598, 9.498, 14.088], [5.37, 8.74, 15.563], [5.623, 5.697, 10.05], [7.843, 7.318, 11.033], [10.448, 7.93, 11.278], [3.679, 10.112, 8.482], [10.27, 10.38, 7.499], [7.382, 10.517, 9.637], [9.988, 9.17, 8.512], [6.169, 7.696, 7.099], [6.127, 0.39, 8.664], [6.562, 8.029, 10.34], [1.946, 4.82, 10.769], [9.416, 6.224, 5.742], [9.2, 7.764, 6.236], [9.9, 3.162, 10.391], [2.63, 3.374, 10.429], [5.129, 7.789, 11.165], [2.603, 8.613, 11.404], [1.184, 8.98, 10.825], [8.571, 9.499, 9.19], [10.389, 3.931, 9.038], [5.156, 3.798, 14.511], [7.966, 1.405, 10.148], [7.59, 4.016, 10.716], [3.045, 6.004, 10.573], [2.822, 10.517, 13.424], [9.216, 4.729, 6.395], [3.746, 9.859, 6.862], [6.428, 7.874, 8.722], [5.076, 3.48, 6.233], [2.205, 9.547, 6.321], [0.645, 10.102, 6.165], [0.906, 2.618, 6.496], [0.977, 9.071, 9.133], [0.717, 1.18, 5.694], [5.241, 3.173, 10.683], [3.995, 2.358, 6.762], [5.842, 6.102, 6.801], [2.51, 2.918, 6.37], [4.596, 0.791, 9.145], [4.079, 0.966, 10.671], [0.59, 2.769, 8.116], [10.373, 3.712, 5.819], [0.767, 10.426, 11.599], [10.183, 8.895, 5.47], [5.381, 10.346, 16.058], [6.665, 9.609, 10.761], [9.584, 7.953, 15.424], [9.653, 5.494, 22.388], [7.055, 2.885, 17.575], [8.066, 6.612, 15.032], [2.383, 10.116, 16.425], [0.904, 1.359, 22.681], [6.153, 9.268, 23.778], [2.649, 4.021, 23.78], [6.153, 10.741, 22.389], [4.517, 6.918, 20.596], [7.978, 5.862, 18.752], [6.152, 2.769, 22.196], [0.873, 1.466, 20.538], [6.215, 7.169, 18.539], [4.401, 2.724, 24.153], [0.903, 2.729, 24.154], [2.677, 6.422, 18.84], [6.271, 8.357, 20.069], [9.652, 4.023, 23.781], [2.654, 10.744, 22.395], [9.809, 2.579, 19.94], [6.15, 4.02, 23.78], [0.991, 3.988, 20.314], [0.903, 7.977, 24.154], [9.656, 9.272, 23.782], [4.668, 5.7, 18.85], [2.653, 2.772, 22.195], [8.41, 4.42, 14.787], [4.402, 1.358, 22.68], [4.4, 6.606, 22.674], [6.745, 3.963, 15.861], [6.156, 8.018, 22.191], [1.715, 3.824, 17.891], [7.898, 2.725, 24.152], [2.569, 2.604, 20.014], [0.906, 3.79, 15.371], [0.788, 5.419, 18.957], [7.904, 7.975, 24.147], [0.902, 6.611, 22.678], [2.688, 4.62, 16.209], [0.899, 5.172, 24.207], [4.759, 5.48, 12.448], [2.791, 1.308, 18.382], [6.447, 4.788, 19.474], [4.401, 5.166, 24.202], [9.742, 8.305, 20.054], [3.128, 2.542, 15.916], [9.659, 2.774, 22.197], [2.653, 9.27, 23.78], [4.021, 3.971, 19.673], [6.94, 1.989, 15.211], [8.009, 9.307, 19.518], [8.036, 1.77, 20.476], [7.901, 5.167, 24.203], [7.905, 6.966, 20.556], [9.655, 10.744, 22.394], [4.19, 9.15, 19.428], [9.77, 6.94, 18.58], [6.152, 5.491, 22.388], [2.588, 7.991, 20.113], [9.759, 1.624, 18.0], [4.404, 7.973, 24.147], [2.651, 8.021, 22.194], [9.663, 8.023, 22.194], [4.235, 1.514, 20.629], [7.901, 6.606, 22.676], [1.01, 9.12, 19.628], [2.65, 5.494, 22.392], [7.902, 1.356, 22.681], [4.405, 10.414, 24.205], [7.901, 10.416, 24.206], [0.905, 10.42, 24.21], [4.031, 10.294, 17.801], [10.26, 3.835, 13.526], [7.718, 5.672, 16.786], [4.224, 9.463, 12.286], [6.194, 5.984, 14.594], [4.462, 8.521, 14.222], [2.383, 8.055, 15.31], [7.627, 0.788, 17.077], [6.005, 2.611, 19.797], [4.489, 1.491, 14.359], [8.595, 2.319, 12.532], [8.719, 8.895, 13.055], [5.816, 0.628, 18.431], [7.595, 0.928, 13.588], [3.558, 2.612, 12.696], [0.847, 6.758, 20.599], [3.424, 5.832, 14.638], [1.22, 1.715, 16.637], [0.893, 5.067, 9.565], [5.781, 0.366, 13.084], [6.905, 8.286, 15.564], [1.237, 4.823, 12.208], [4.613, 4.861, 17.011]]}, "run_times": ["melt and quench of 2 cells with the learned potential PET-MAD, 64 runs (166 atoms): 3,061 to 6,061 s each on 4 vCPUs (AMD EPYC, Intel Xeon).", "r²SCAN relaxation, 127 runs (166 atoms): 162 to 914 s each on 16 vCPUs (AMD EPYC, Intel Xeon).", "HSE06 single point, 4 runs (166 atoms): 492 to 948 s each on 16 vCPUs (AMD EPYC, Intel Xeon)."]}